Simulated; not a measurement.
{"title": "A matched pair for the selective deposition of Mo: MoCp₂H₂, with Hacac as the inhibitor, on Mo(110) and on Si₃N₄", "precursor": "MoCp₂H₂ [bis(cyclopentadienyl)dihydridomolybdenum]", "inhibitor": "Hacac [acetylacetone (enol)]", "co-reactant": "H₂ [hydrogen]", "series": ["Selective deposition: each precursor, after Hacac [acetylacetone (enol)], on two surfaces. The first is bare Mo(110), and the second is amorphous Si₃N₄ with 4.3 NH₂ and 4.3 NH per nm²", "Selective deposition: MoCp₂H₂ [bis(cyclopentadienyl)dihydridomolybdenum], after each inhibitor, on two surfaces. The first is bare Mo(110), and the second is amorphous Si₃N₄ with 4.3 NH₂ and 4.3 NH per nm²"], "method": "Plane-wave PAW DFT, on periodic slabs. Learned potentials quenched any glass and proposed the poses and paths, and r²SCAN+rVV10 refined the lowest, so it gives the structures, bond lengths and charges. The other functionals' energies are single points on those structures, with hybrids only where the slab has a gap. A lower pose or path may exist, and only a few sorts of first reaction were searched. On a layer those were up to three sorts at what is left of the surface, and one attack on the inhibitor.", "known_errors": "Such calculations failed our test of whether they predict a measured selectivity. A kinetic rule, which we fixed beforehand, turned their energies into a call of growth on one surface, on the other, or with no selectivity. It was right for 22 of 50 published cases (44%), where always saying “no selectivity” is right for 25. Of the 25 selective cases it got 6 and had 3 backwards, and it called 9 of the other 25 selective. Where all the functionals agreed it was right for 19 of 38. On 24 further cases it got 11, as does that same guess. This tests the slabs, the energies and that rule together, and says nothing of any one energy's accuracy. The simpler comparisons of rates that are given here weren't tested themselves, and neither they nor the methods' agreement should be read as a forecast of whether or where a film grows. Each surface is one small, ideal patch, which is taken to stay as it is. A rate is that of the most reactive site that was found, however scarce, so a face with few such sites can seem as reactive as one with many. Steps, grain boundaries, dirt, later reactions, the precursor's decomposition in the gas and the growth of nuclei are left out, so a ratio of first steps' rates isn't a film's selectivity. This method's transition states missed our check against measurements: r²SCAN+rVV10 put 18 of 19, mostly of small molecules on silicon and metals, lower against the gas than experiments do, and was off by 0.38 eV on average (76% of their mean size, or 3.7 decades in a rate at 250 °C), and rev-vdW-DF2 by 0.30 eV (59%). A second check judged r²SCAN+rVV10's mean errors by pass marks that we fixed beforehand. Its measurements are mostly of small molecules, and its desorptions mostly of weakly bound ones, near 200 K. The 55 free-energy barriers to desorption from metals were 22% off, mostly too high, which passes, but is no better than guessing one value for all (rev-vdW-DF2 was 30% off, mostly too low, and misses). Without Au and Ag r²SCAN+rVV10's error is 32%, which would miss. The 31 on bare oxides and graphite were 18% off, which passes (rev-vdW-DF2 was 29% off, and misses). The 20 prefactors of desorption were 1.5 decades off, mostly too high, which only just passes, but is no better than guessing one value for all. The 16 free-energy barriers to a first reaction on metals were 26% off, mostly too low, which misses (rev-vdW-DF2 was 26% off, mostly too low, and misses). The 14 free-energy barriers to a layer's decomposition on metals were 51% off, mostly too high, which misses, and is no better than guessing one value for all (rev-vdW-DF2 was 50% off, and misses). The worst was four times too high, in a perfect layer that left its fragments no free site, and 3 more layers gave no value. The 10 chances that a precursor reacts at a collision were 4.2 decades off, too high in 8, which misses, and is no better than guessing one value for all (rev-vdW-DF2 was 4.0 decades off, too high in 8, and misses). About half of those references are our estimates from the dose that saturates a face, whereas the calculation is for its best site. The 12 chances that H₂ or CH₄ reacts at a collision with a metal were 1.6 decades off, too high in 12, which passes (rev-vdW-DF2 was 1.0 decades off, too high in 10, and passes). The 43 full layers' densities were 27% off, which misses. On metals the outcome was right for 42 of 43 molecules that react on heating, and 18 of 27 that leave whole, which misses. Another 5 of its slowest cases hadn't ended. No rate was checked for a precursor of Mo, Ru or Hf, on a native oxide, or for any precursor on a layer. The Si₃N₄ slab isn't in its lowest form. The values here count from the slab as it was prepared, unless they say otherwise.", "definitions": "Energies are electronic ones, in eV, with no zero-point term. A binding energy, a top and a reaction energy count from the surface and the molecule apart, and are negative where they lie lower. A reaction's top is its highest saddle, or what stands in for one, and its products may lie higher still. Its barrier is that top above the whole molecule's bound state, as it's given. No barrier was searched between that state and the gas or a path's start, so the desorption barrier is taken as the binding's size. A reaction's values are those of the site where its path was followed, and its product may lie lower at another. A table of the fastest reaction's rates takes each method's own fastest at each temperature. But on a layer each reaction's way in from the gas was followed too, and gives the top where it's the harder step. A layer's loss counts from the intact layer, with any co-reactant apart. It's that of one of the better-held molecules, so a weaker one may go sooner, and the last ones later. A method that has no value for it is given r²SCAN+rVV10's in the fates. Those and the uptakes are a freshly dosed layer's, before any co-reactant. A star marks what is bound to the surface, and ·H a molecule or ligand that has taken up a hydrogen.", "rates": {"about": "Rates are by transition-state theory, from each named method's energies on r²SCAN+rVV10's structures, with a value for each temperature. The spread is the range of the methods' logarithms. rev-vdW-DF2 and optB88-vdW are close kin, so their agreement shows little. Gases are ideal, with their translation, rigid rotation, symmetry number and spin. Calculated vibrations are r²SCAN+rVV10's harmonic ones, of the whole molecule and of the surface's light atoms that it engages. A small imaginary one counts as real, and any under 50 cm⁻¹ is raised to that. Estimated vibrations come from a rule of ours, which turns a gas's rigid motions into soft vibrations and is fitted to calculated ones, so their prefactors are only typical ones. On 919 calculated states, most of them outside that fit, it misses the free energy's thermal part by 12% on average (about 13-fold in a rate at 280 °C), and by far more with bulky ligands, so it's shifted to match a like calculated state where there is one. For a bulky precursor that is bonded or reacting on an insulator's layer, that shift instead comes from fits of ours to how tightly its structure is held, made on about 4,000 calculated states. With each face left out in turn, they miss those states' thermal part by 5% on average (about threefold in a rate at 250 °C). They're less sure in the most crowded states, and at a top that is no saddle. On a conductor's layer the same fits are used, and are less sure, since they were made on insulators. They're corrected there by half of their mean miss on the clean face, for that precursor or else for others. Every site is taken to cover 0.2 nm², to match the calculated one, to ignore its neighbours and to trap each molecule that strikes it while it's empty. Desorption follows from that by detailed balance. “At once” marks a constant over kT/h, about 10¹³ s⁻¹, where this theory fails and no spread is given. A reaction's rate is how fast an unreacted site is converted for good, if that were its only reaction. A product can fall back until its by-product leaves, or until a further step uses it up, which is assumed to take a second. Only the time that a site spends unreacted is counted, so a rate can exceed that step's. A layer's group that leaves as a molecule counts as lost only once it's in the gas. An H atom that splits off an arriving molecule on a metal is assumed not to return. The rate includes the wait for a molecule, so it can't exceed the collisions, and methods that all reach that limit may still differ on the barrier. Tunnelling, other conformers and a weakly bound molecule's free gliding are left out, so the spread isn't the whole error. These are single steps on an ideal face, and not rates of growth.", "celsius": [150, 250, 350], "pressures_Pa": {"precursor": 10, "inhibitor": 100, "co-reactant": 100}}, "surfaces": {"Mo(110)": {"is": "bare Mo(110)", "work_function_eV": {"r²SCAN+rVV10": 4.74}}, "Si₃N₄": {"is": "amorphous Si₃N₄ with 4.3 NH₂ and 4.3 NH per nm²", "note": "This is one patch of 1.2 nm² of one glass, whose sites differ from each other and from other patches'. Its top has tetrahedra that share an edge, which may be unusually reactive.", "slab's_band_edges_from_the_vacuum_eV": {"r²SCAN+rVV10": {"highest_filled": -4.53, "lowest_empty": -0.76}, "HSE06-D3(BJ)": {"highest_filled": -5.15, "lowest_empty": -0.75}}}}, "precursor_on_the_clean_surfaces": {"Mo(110)": {"cell": "1.12 nm², 64 atoms before the gas, 3×3 k-points and 510 eV", "doubts": ["Some of these results are doubtful; see the notes after them."], "whole_molecule": {"held_by": "4 bonds between its Mo and the face's Mo, 7 bonds between its C and the face's Mo and 2 bonds between its H and the face's Mo", "shortest_distances_Å": {"its Mo to the face's Mo": 2.64, "its C to the face's Mo": 2.18, "its H to the face's Mo": 1.93}, "its_most_stretched_bond": "Mo–C, by 85%", "bader_charge_of_the_bound_molecule_e": -1.65, "binding_energy_eV": {"r²SCAN+rVV10": -3.6, "rev-vdW-DF2": -3.22, "optB88-vdW": -3.04, "spread": "0.56 eV (16%)"}, "vibrations": "calculated", "desorption": {"log10_prefactor_per_second_at_250_C": 18.3, "log10_rate_constant_per_second": {"r²SCAN+rVV10": [-25.8, -17.3, -11.6], "rev-vdW-DF2": [-21.2, -13.6, -8.5], "optB88-vdW": [-19.2, -12.0, -7.1], "spread": [6.6, 5.3, 4.5]}}}, "fastest_reaction_by_r²SCAN+rVV10_at_250_C": {"equation": "MoCp₂H₂ → MoH(C₅H₅)₂* + H*", "doubts": ["Some of these results are doubtful; see the notes after them."], "sort": "scission of its Mo–H bond", "lengths_at_its_top_Å": {"Mo–H, parting": 1.85}, "bader_charge_of_the_gas's_atoms_at_its_end_e": -1.76, "top_eV": {"r²SCAN+rVV10": -3.27, "rev-vdW-DF2": -2.91, "optB88-vdW": -2.75, "spread": "0.52 eV (16%)"}, "reaction_energy_eV": {"r²SCAN+rVV10": -4.38, "rev-vdW-DF2": -3.92, "optB88-vdW": -3.73, "spread": "0.65 eV (15%)"}, "vibrations": "calculated", "log10_prefactor_per_second_at_250_C": 12.9, "notes_on_the_results": {"doubts": ["Another proposed path, which might be lower, came to nothing in DFT.", "Its saddle is very loose, or another motion's."]}}, "log10_rate_of_the_fastest_reaction_per_site_per_second": {"r²SCAN+rVV10": [4.2, 4.2, 4.1], "rev-vdW-DF2": [4.2, 4.2, 4.1], "optB88-vdW": [4.2, 4.2, 4.1], "spread": [0.0, 0.0, 0.0]}, "other_reactions": [{"equation": "MoCp₂H₂ → C₁₀H₁₁Mo* + H*, by C–H scission", "r²SCAN+rVV10": {"reaction_energy_eV": -3.77}}], "notes_on_the_results": {"doubts": ["The bound molecule has a bond far longer than in the gas (Mo–C, by 85%), so it's only loosely called whole. Its binding, and the barriers that count from it, are those of a molecule that has already opened or partly come apart."]}}, "Si₃N₄": {"cell": "1.16 nm², 105 atoms before the gas, 1×1 k-points and 510 eV", "whole_molecule": {"held_by": "1 dihydrogen bond between its H and the face's H", "shortest_distances_Å": {"its H to the face's H": 1.98}, "bader_charge_of_the_bound_molecule_e": 0.03, "binding_energy_eV": {"r²SCAN+rVV10": -0.87, "rev-vdW-DF2": -0.76, "optB88-vdW": -0.96, "HSE06-D3(BJ)": -0.99, "ωB97M-V": -0.96, "spread": "0.23 eV (26%)"}, "vibrations": "calculated", "desorption": {"log10_prefactor_per_second_at_250_C": 17.2, "log10_rate_constant_per_second": {"r²SCAN+rVV10": [8.2, 9.9, 11.1], "rev-vdW-DF2": [9.5, 11.0, 11.9], "optB88-vdW": [7.1, 9.1, 10.4], "HSE06-D3(BJ)": [6.7, 8.7, 10.1], "ωB97M-V": [7.1, 9.1, 10.3], "spread": [2.8, 2.3, 1.8]}}}, "fastest_reaction_by_r²SCAN+rVV10_at_250_C": {"equation": "N–H* + MoCp₂H₂ → N–MoH₂(C₅H₅)* + CpH", "sort": "exchange of its C₅H₅ with the face's N–H", "lengths_at_its_top_Å": {"N–H, parting": 1.36, "H–C, forming": 1.33, "Mo–N, forming": 2.17}, "top_eV": {"r²SCAN+rVV10": 1.4, "rev-vdW-DF2": 1.36, "optB88-vdW": 1.12, "HSE06-D3(BJ)": 1.42, "ωB97M-V": 1.79, "spread": "0.67 eV (48%)"}, "reaction_energy_with_the_by_product_in_the_gas_eV": {"r²SCAN+rVV10": 1.8, "rev-vdW-DF2": 1.73, "optB88-vdW": 1.5, "HSE06-D3(BJ)": 1.7, "ωB97M-V": 1.82, "spread": "0.32 eV (18%)"}, "the_same_with_the_product_settled_to_a_lower_form_which_the_rates_do_not_use_eV": {"r²SCAN+rVV10": 1.36, "rev-vdW-DF2": 1.35, "optB88-vdW": 1.15, "HSE06-D3(BJ)": 1.21, "ωB97M-V": 1.31, "spread": "0.21 eV (15%)"}, "desorption_barrier_of_the_by_product_eV": {"r²SCAN+rVV10": 1.24, "rev-vdW-DF2": 1.16, "optB88-vdW": 1.24, "HSE06-D3(BJ)": 1.14, "ωB97M-V": 1.03, "spread": "0.21 eV (17%)"}, "vibrations": "calculated", "log10_prefactor_per_second_at_250_C": 11.7}, "log10_rate_of_the_fastest_reaction_per_site_per_second": {"r²SCAN+rVV10": [-17.6, -14.6, -12.5], "rev-vdW-DF2": [-17.1, -14.1, -12.1], "optB88-vdW": [-14.3, -11.9, -10.2], "HSE06-D3(BJ)": [-17.9, -14.8, -12.6], "ωB97M-V": [-22.2, -18.3, -15.6], "spread": [7.9, 6.4, 5.4]}, "other_reactions": [{"equation": "N–H* + MoCp₂H₂ → N–MoH(C₅H₅)₂* + H₂", "r²SCAN+rVV10": {"reaction_energy_with_the_by_product_in_the_gas_eV": -0.03}}]}}, "inhibitor_on_the_clean_surfaces": {"Mo(110)": {"cell": "1.12 nm², 64 atoms before the gas, 3×3 k-points and 540 eV", "whole_molecule": {"held_by": "2 bonds between its O and the face's Mo and 6 bonds between its C and the face's Mo", "shortest_distances_Å": {"its O to the face's Mo": 2.04, "its C to the face's Mo": 2.22}, "its_most_stretched_bond": "C–O, by 10%", "bader_charge_of_the_bound_molecule_e": -1.25, "binding_energy_eV": {"r²SCAN+rVV10": -2.92, "rev-vdW-DF2": -2.55, "optB88-vdW": -2.43, "spread": "0.49 eV (17%)"}, "vibrations": "calculated", "desorption": {"log10_prefactor_per_second_at_250_C": 20.3, "log10_rate_constant_per_second": {"r²SCAN+rVV10": [-14.8, -8.1, -3.6], "rev-vdW-DF2": [-10.4, -4.5, -0.5], "optB88-vdW": [-9.0, -3.3, 0.4], "spread": [5.8, 4.8, 4.0]}}}, "fastest_reaction_by_r²SCAN+rVV10_at_250_C": {"equation": "Hacac → C₅H₇O₂* + H*, by C–H scission", "doubts": ["Some of these results are doubtful; see the notes after them."], "sort": "scission of one of its C–H bonds", "lengths_at_its_top_Å": {"C–H, parting": 1.49}, "bader_charge_of_the_gas's_atoms_at_its_end_e": -1.76, "barrier_eV": {"r²SCAN+rVV10": 0.21, "rev-vdW-DF2": 0.19, "optB88-vdW": 0.23, "spread": "0.04 eV (19%)"}, "top_eV": {"r²SCAN+rVV10": -2.71, "rev-vdW-DF2": -2.35, "optB88-vdW": -2.2, "spread": "0.51 eV (19%)"}, "vibrations": "calculated", "log10_prefactor_per_second_at_250_C": 13.2, "notes_on_the_results": {"doubts": ["Its reaction energy is that of a lower form of the product, to which no way was calculated."]}}, "log10_rate_of_the_fastest_reaction_per_site_per_second": {"r²SCAN+rVV10": [5.4, 5.4, 5.3], "rev-vdW-DF2": [5.4, 5.4, 5.3], "optB88-vdW": [5.4, 5.4, 5.3], "spread": [0.0, 0.0, 0.0]}, "other_reactions": [{"equation": "Hacac → acac* + H*, by O–H scission"}]}, "Si₃N₄": {"cell": "1.16 nm², 105 atoms before the gas, 1×1 k-points and 540 eV", "whole_molecule": {"held_by": "2 hydrogen bonds between its O and the face's H", "shortest_distances_Å": {"its O to the face's H": 2.11}, "bader_charge_of_the_bound_molecule_e": 0.0, "binding_energy_eV": {"r²SCAN+rVV10": -0.72, "rev-vdW-DF2": -0.67, "optB88-vdW": -0.85, "HSE06-D3(BJ)": -0.76, "ωB97M-V": -0.76, "spread": "0.18 eV (25%)"}, "vibrations": "calculated", "desorption": {"log10_prefactor_per_second_at_250_C": 17.4, "log10_rate_constant_per_second": {"r²SCAN+rVV10": [10.2, 11.6, 12.5], "rev-vdW-DF2": [10.8, 12.0, 12.9], "optB88-vdW": [8.6, 10.3, 11.4], "HSE06-D3(BJ)": [9.7, 11.2, 12.2], "ωB97M-V": [9.6, 11.1, 12.1], "spread": [2.2, 1.7, 1.5]}}}, "fastest_reaction_by_r²SCAN+rVV10_at_250_C": {"equation": "NH₂* + Hacac → acac* + NH₃ (one of its paths)", "doubts": ["Its top is the highest structure on the lowest way through all that DFT's search calculated, and may be no true saddle.", "Some of these results are doubtful; see the notes after them."], "sort": "condensation of its O–H with the face's N–H group", "lengths_at_its_top_Å": {"O–H, parting": 1.83, "H–N, forming": 1.02, "Si–O, forming": 1.73}, "barrier_eV": {"r²SCAN+rVV10": 1.0, "rev-vdW-DF2": 1.08, "optB88-vdW": 1.03, "HSE06-D3(BJ)": 1.06, "ωB97M-V": 0.92, "spread": "0.16 eV (16%)"}, "top_eV": {"r²SCAN+rVV10": 0.28, "rev-vdW-DF2": 0.41, "optB88-vdW": 0.19, "HSE06-D3(BJ)": 0.3, "ωB97M-V": 0.15, "spread": "0.26 eV (93%)"}, "reaction_energy_with_the_by_product_in_the_gas_eV": {"r²SCAN+rVV10": -0.43, "rev-vdW-DF2": -0.37, "optB88-vdW": -0.56, "HSE06-D3(BJ)": -0.5, "ωB97M-V": -0.58, "spread": "0.21 eV (49%)"}, "vibrations": "calculated", "log10_prefactor_per_second_at_250_C": 11.9, "notes_on_the_results": {"doubts": ["An approximate top stands in for its transition state, so its rate is rough."]}}, "log10_rate_of_the_fastest_reaction_per_site_per_second": {"r²SCAN+rVV10": [-5.2, -4.3, -3.7], "rev-vdW-DF2": [-6.7, -5.5, -4.7], "optB88-vdW": [-4.1, -3.4, -2.9], "HSE06-D3(BJ)": [-5.5, -4.5, -3.8], "ωB97M-V": [-3.7, -3.1, -2.6], "spread": [3.0, 2.4, 2.1]}, "other_reactions": [{"equation": "Hacac → acac* + H*, by O–H scission, opening one of the face's Si–N bonds", "notes_on_the_results": {"doubts": ["At 250 °C its product mostly falls back."]}}, {"equation": "NH₂* + Hacac → acac* + NH₃ (one of its paths)", "r²SCAN+rVV10": {"reaction_energy_with_the_by_product_in_the_gas_eV": -0.04, "the_same_with_the_product_settled_to_a_lower_form_which_the_rates_do_not_use_eV": -0.2}}]}}, "inhibitor_layers": {"Mo(110)": {"form": "a layer of C₅H₇O₂ from Hacac, held by C–Mo and O–Mo bonds (Hacac → C₅H₇O₂* + ½ H₂)", "height_Å": 4.3, "bonds_to_the_face": {"C–Mo": {"for_each_molecule": 4.0, "mean_Å": 2.37}, "O–Mo": {"for_each_molecule": 4.6, "mean_Å": 2.19}}, "share_of_the_face_hidden_from_above": 0.97, "widest_opening_from_above_Å": 0.9, "widest_opening_with_one_missing_Å": 2.8, "energy_of_adding_the_first_eV": {"r²SCAN+rVV10": -3.29, "rev-vdW-DF2": -3.01, "optB88-vdW": -2.99, "spread": "0.30 eV (9%)"}, "loss_by_H₂": {"equation": "C₅H₇O₂* + H₂ → Hacac + H*", "doubts": ["Some of these results are doubtful; see the notes after them."], "reaction_energy_with_the_by_product_in_the_gas_eV": {"r²SCAN+rVV10": 1.3, "rev-vdW-DF2": 1.06, "optB88-vdW": 1.21, "spread": "0.24 eV (18%)"}, "vibrations": "calculated", "log10_rate_per_molecule_per_second": {"r²SCAN+rVV10": [-5.8, -3.1, -1.9], "rev-vdW-DF2": [-5.5, -3.8, -2.6], "optB88-vdW": [-6.2, -4.4, -3.1], "spread": [0.7, 1.3, 1.2]}, "notes_on_the_results": {"doubts": ["The layer is crowded, in that its weakest molecule gains 2.1 eV less than a lone one in r²SCAN+rVV10. Any one molecule's loss can relieve that, so a fast loss may only thin the layer."]}}}, "Si₃N₄": {"form": "a layer of C₅H₇O₂ from Hacac, held by O–Si bonds, in place of some of the face's NH₂ (Hacac + NH₂* → C₅H₇O₂* + NH₃)", "molecules_in_the_cell": 4, "molecules_per_nm2": 3.4, "height_Å": 4.0, "bonds_to_the_face": {"O–Si": {"for_each_molecule": 1.0, "mean_Å": 1.68}}, "hydrogen_bonds": {"the face's N–H to its O": {"for_each_molecule": 1.0, "mean_Å": 2.02}}, "share_of_the_face_hidden_from_above": 0.93, "widest_opening_from_above_Å": 1.2, "widest_opening_with_one_missing_Å": 3.9, "face's_protons_left_in_the_cell": {"N–H": 7}, "energy_of_adding_the_first_eV": {"r²SCAN+rVV10": -0.43, "rev-vdW-DF2": -0.37, "optB88-vdW": -0.56, "HSE06-D3(BJ)": -0.5, "ωB97M-V": -0.58, "spread": "0.21 eV (49%)"}, "notes_on_the_results": {"doubts": ["By r²SCAN+rVV10 this form wouldn't be taken up in 100 s at 100 Pa and then stay for a second, between 100 and 300 °C, so the layer may not form."]}}}, "precursor_on_a_full_layer": {"Mo(110)": {"cell": "1.54 nm², with 158 atoms in the slab and its layer, 2×2 k-points and a cutoff of 540 eV", "whole_molecule": {"held_by": "no bond or hydrogen bond, going by distances", "shortest_distances_Å": {"its H to an inhibitor's H": 2.19}, "height_of_its_Mo_above_the_undisturbed_layer's_highest_heavy_atom_Å": 3.0, "bader_charge_of_the_bound_molecule_e": 0.0, "binding_energy_eV": {"r²SCAN+rVV10": -0.61, "rev-vdW-DF2": -0.53, "optB88-vdW": -0.73, "spread": "0.20 eV (33%)"}, "vibrations": "estimated", "desorption": {"log10_prefactor_per_second_at_250_C": 17.0, "log10_rate_constant_per_second": {"r²SCAN+rVV10": [11.1, 12.3, 13.0], "rev-vdW-DF2": [12.1, "at once", "at once"], "optB88-vdW": [9.6, 11.1, 12.0], "spread": [2.5, null, null]}}}, "fastest_reaction_by_r²SCAN+rVV10_at_250_C": {"equation": "MoCp₂H₂ → C₁₀H₁₁Mo* + H*, by C–H scission", "doubts": ["Its way in between the inhibitors wasn't followed all the way from the gas, and may have a higher point.", "Some of these results are doubtful; see the notes after them."], "sort": "scission of one of its C–H bonds", "lengths_at_its_top_Å": {"C–H, parting": 1.54}, "barrier_eV": {"r²SCAN+rVV10": 3.84, "rev-vdW-DF2": 3.84, "optB88-vdW": 3.9, "spread": "0.06 eV (2%)"}, "reaction_energy_eV": {"r²SCAN+rVV10": 1.36, "rev-vdW-DF2": 1.42, "optB88-vdW": 1.22, "spread": "0.20 eV (15%)"}, "vibrations": "estimated", "log10_prefactor_per_second_at_250_C": 11.3, "notes_on_the_results": {"doubts": ["Its product has a MoC₁₀H₁₁ with no bond to the face or the layer. Whether that would stay wasn't calculated."]}}, "log10_rate_of_the_fastest_reaction_per_site_per_second": {"r²SCAN+rVV10": [-38.6, -31.6, -26.8], "rev-vdW-DF2": [-39.6, -32.4, -27.4], "optB88-vdW": [-37.8, -31.0, -26.3], "spread": [1.8, 1.4, 1.1]}}, "Si₃N₄": "It isn't given here, since this layer isn't shown to stay at any of these temperatures, by any of the methods."}, "precursor_on_a_layer_with_one_molecule_missing": {"Mo(110)": {"cell": "1.54 nm², with 144 atoms in the slab and its layer, 2×2 k-points and a cutoff of 540 eV", "not_searched": ["The products of scission of its Mo–H bond didn't keep their bonds as DFT relaxed them."], "whole_molecule": {"held_by": "no bond or hydrogen bond, going by distances", "shortest_distances_Å": {"its H to an inhibitor's O": 2.37}, "height_of_its_Mo_above_the_undisturbed_layer's_highest_heavy_atom_Å": 2.7, "bader_charge_of_the_bound_molecule_e": -0.02, "binding_energy_eV": {"r²SCAN+rVV10": -0.83, "rev-vdW-DF2": -0.69, "optB88-vdW": -0.93, "spread": "0.24 eV (29%)"}, "vibrations": "estimated", "desorption": {"log10_prefactor_per_second_at_250_C": 17.0, "log10_rate_constant_per_second": {"r²SCAN+rVV10": [8.5, 10.2, 11.2], "rev-vdW-DF2": [10.1, 11.5, 12.3], "optB88-vdW": [7.3, 9.2, 10.4], "spread": [2.8, 2.3, 1.9]}}}, "fastest_reaction_by_r²SCAN+rVV10_at_250_C": {"equation": "MoCp₂H₂ → C₁₀H₁₁Mo* + H*, by C–H scission", "doubts": ["Some of these results are doubtful; see the notes after them."], "sort": "scission of one of its C–H bonds", "lengths_at_its_top_Å": {"C–H, parting": 1.35}, "barrier_eV": {"r²SCAN+rVV10": 1.9, "rev-vdW-DF2": 2.07, "optB88-vdW": 2.25, "spread": "0.35 eV (18%)"}, "reaction_energy_eV": {"r²SCAN+rVV10": 0.68, "rev-vdW-DF2": 1.02, "optB88-vdW": 0.93, "spread": "0.34 eV (50%)"}, "vibrations": "estimated", "log10_prefactor_per_second_at_250_C": 10.9, "notes_on_the_results": {"doubts": ["By r²SCAN+rVV10 at 250 °C its H could return within a second, so its rate holds only if that H is carried off."]}}, "log10_rate_of_the_fastest_reaction_per_site_per_second": {"r²SCAN+rVV10": [-13.4, -11.2, -9.8], "rev-vdW-DF2": [-17.0, -14.2, -12.2], "optB88-vdW": [-16.3, -13.6, -11.8], "spread": [3.6, 3.0, 2.4]}}, "Si₃N₄": "It isn't given here, since this layer isn't shown to stay at any of these temperatures, by any of the methods."}, "comparison": {"about": "These are calculated steps on ideal slabs, and no forecast of whether or where a film grows, even where the methods agree. A rule that we built on such steps called 22 of 50 published cases of selective deposition rightly (44%), where always saying “no selectivity” gets 25. What follows comes from the same states as the rates above. The precursor's uptake is how often an empty site gains it for at least a second. Where the bound molecule stays that long, every collision is assumed to count, less any that a calculated saddle before that state turns back. Otherwise it's the collisions times the chance of its likeliest reaction that leaves its central atom there. It has a range where a product can fall back or carry that atom off, or where the whole molecule, if it ignored its neighbours, would fill most sites but leaves within a second, as the further step that uses that state up takes a second or no time. Where r²SCAN+rVV10 has a by-product leave within that second, its calculated exit is the further step, and gives no range. By our own criterion the inhibitor stays where a lone molecule takes the layer's form within 100 s at 100 Pa, and then can't return to the gas within a second. A form that loses an H to a metal, or an acidic one to a bare metallic nitride's N or a metal's adsorbed O (whose hop to the metal is assumed), stays instead unless it's over 0.2 eV uphill in free energy, with that H adsorbed or gone as H₂ at 0.1 Pa, and always where we lack the H's energy. The layer is then taken to be complete, unless heat removes one of its molecules, or takes one over the top of a scission on a metal (other than a β hydrogen's), within a second, which may only thin it, and the precursor then has no rate. Nor has it where a form that wouldn't last crosses such a top, or loses one of two fragments other than H, sooner than it returns to the gas. Otherwise, where no form stays the surface is taken to be clean, though a few molecules may still break there, and where only another form does, whose layer wasn't calculated, the precursor has no rate. A layer is full by our own cut-off on what a further molecule gains, and a missing molecule's site is as it was before the inhibitor came. Further bonds, cross-links and reactions of a molecule's leftover ligands are left out, and only a few sorts of loss were searched. A form that has given off a by-product is assumed not to return, though on a hydroxylated oxide it might, by taking a neighbouring OH's proton.", "the_inhibitor's_fate": {"Mo(110)": {"note": "These leave out its decomposition, which has no calculated rate.", "r²SCAN+rVV10": ["stays unless it decomposes", "stays unless it decomposes", "stays unless it decomposes"], "rev-vdW-DF2": ["stays unless it decomposes", "stays unless it decomposes", "stays unless it decomposes"], "optB88-vdW": ["stays unless it decomposes", "stays unless it decomposes", "stays unless it decomposes"]}, "Si₃N₄": {"r²SCAN+rVV10": ["reacts too slowly to stay", "reacts too slowly to stay", "reacts too slowly to stay"], "rev-vdW-DF2": ["reacts too slowly to stay", "reacts too slowly to stay", "reacts too slowly to stay"], "optB88-vdW": ["reacts too slowly to stay", "reacts too slowly to stay", "reacts too slowly to stay"], "HSE06-D3(BJ)": ["reacts too slowly to stay", "reacts too slowly to stay", "reacts too slowly to stay"], "ωB97M-V": ["reacts too slowly to stay", "reacts too slowly to stay", "reacts too slowly to stay"]}}, "log10_of_the_precursor's_uptake_on_Mo(110)_over_that_on_Si₃N₄": {"without the inhibitor": {"r²SCAN+rVV10": [21.8, 18.7, 16.6], "rev-vdW-DF2": [21.3, 18.3, 16.2], "optB88-vdW": [18.5, 16.1, 14.3], "spread": [3.3, 2.6, 2.3]}}, "at_250_C": {"the inhibitor": "By r²SCAN+rVV10, on Mo(110) the inhibitor stays unless it decomposes, and on Si₃N₄ it reacts too slowly to stay. On Mo(110) the layer's form comes from scission of its O–H bond, but a lone molecule mostly reacts by scission of one of its C–H bonds, from which no way to that form was calculated. On Mo(110) no rate is given for the layer's loss by heat. On Si₃N₄ the inhibitor would react in about 10^4.3 s, so a longer dose or a slightly lower barrier would leave some of it. On Si₃N₄ the inhibitor's own barrier is rough, as its top is no saddle. The film's own surface is like Mo(110), so in this model further doses of the inhibitor would fare on the film as they do there.", "without the inhibitor": "By r²SCAN+rVV10, on Mo(110) the precursor binds by 3.6 eV and stays, and is assumed to be taken up at every collision, which is an upper limit, as any barrier on its way in is left out. On Mo(110) its bound state already has a bond far longer than in the gas, and so is partly reacted. On Si₃N₄ the precursor is taken up by reacting (N–H* + MoCp₂H₂ → N–MoH₂(C₅H₅)* + CpH), at under 10^-10 s⁻¹. Its calculated uptake is at least tenfold faster on Mo(110) by all 3 methods."}}, "run_times": {"about": "Measured hours of all the calculations that this pair draws on, most of which other records share. A card is a GPU.", "programs": ["dft", "dft", "PET-MAD-S 1.6.0", "simple-dftd3 1.7"], "r²SCAN+rVV10": {"core_hours": 1600.52, "card_hours": 0.19}, "rev-vdW-DF2": {"core_hours": 190.66}, "optB88-vdW": {"core_hours": 181.02}, "HSE06-D3(BJ)": {"core_hours": 16.32, "card_hours": 0.1}, "ωB97M-V": {"core_hours": 64.2, "card_hours": 0.18}, "searches, and other runs": {"core_hours": 557.56, "card_hours": 0.29}}}